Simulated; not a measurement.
{"formula": "Ba2CuAu3As4", "space_group": "P-4m2", "property": "Bader charges", "method": {"name": "r²SCAN, with Bader's analysis of the density", "program": "our DFT code", "known_error": "In our tests on over 100 crystals, our DFT code's and VASP's mean charges of an element differed by 0.01 e in the median, and by about 0.3 e at most, in perchlorates, where our DFT code's match a calculation with all the electrons."}, "notes": ["Sites are numbered by element in the order of the structure's list, and are given only where an element's atoms differ by 0.05 e or more.", "A Bader charge is not an oxidation state: in a salt it's usually smaller, and in an alloy it also counts how the atoms share the space.", "Our own script averages the atoms' charges, and gives any maximum of the density on a bond between two like atoms of a non-metal or metalloid to those atoms.", "Electrons between the atoms, as in an electride, count as an atom's unless the density has a maximum there.", "The values leave out spin–orbit coupling."], "values": {"mean_charges_e": {"Ba": 1.35, "Cu": 0.18, "Au": -0.5, "As": -0.35}, "charges_of_unlike_sites_e": {"Au1": -0.45, "Au2": -0.52, "As1": -0.16, "As2": -0.16, "As3": -0.54}, "mean_basin_volumes_Å3": {"Ba": 25.2, "Cu": 15.9, "Au": 23.5, "As": 22.1}}, "structure": {"cell": {"a": 4.659, "c": 10.391}, "sites": [["Ba", "2g", 0, 0.5, 0.2468], ["Cu", "1a", 0, 0, 0], ["Au", "1b", 0.5, 0.5, 0], ["Au", "2g", 0, 0.5, 0.6221], ["As", "1c", 0.5, 0.5, 0.5], ["As", "1d", 0, 0, 0.5], ["As", "2g", 0, 0.5, 0.8761]], "relaxed_in": "r²SCAN", "starting_structure": "a calculated one from the Alexandria database"}, "ground_state": {"method": "r²SCAN", "program": "our DFT code", "energy_above_hull_meV_per_atom": 77, "magnetic_order": "none"}, "run_times": {"this_property": ["Our DFT code, r²SCAN single point with Bader charges (10 atoms, 384 k-points): 44 s on 4 vCPUs (AMD EPYC)."]}}